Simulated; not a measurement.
{"formula": "Li14Cd2O9", "space_group": "P-3", "property": "electric field gradients and quadrupole couplings", "method": {"name": "r²SCAN", "program": "dft", "known_error": "In our tests on 74 crystals, 83 quadrupole couplings of various elements lay typically 10% from the measured ones, and within 25% four times in five, though small ones can be far off."}, "notes": ["The gradients are for atoms at rest. Vzz is the tensor's principal value of largest size. A coupling is the size of eQVzz/h, for the isotope's tabulated quadrupole moment Q (Stone, IAEA, INDC(NDS)-0833, 2021). A site's number counts its element's sites in the structure's order.", "The remaining notes are on the crystal's structure and ground state.", "The gap in r²SCAN is typically 20 to 30% too narrow, by our tests."], "structure": {"cell": {"a": 5.922, "c": 8.126}, "sites": [["Li", "2c", 0, 0, 0.2855], ["Li", "6g", 0.0582, 0.3765, 0.4171], ["Li", "6g", 0.0888, 0.7384, 0.106], ["Cd", "2d", "1/3", "2/3", 0.7671], ["O", "1a", 0, 0, 0], ["O", "2d", "1/3", "2/3", 0.0244], ["O", "6g", 0.0112, 0.3206, 0.6537]], "relaxed_in": "r²SCAN", "starting_structure": "a guess, made by putting other elements into another crystal's structure, and relaxing or resizing it with learned potentials"}, "values": {"sites": {"Li1": {"Vzz_1e21_V_per_m2": 0.189, "asymmetry": 0.0, "Vzz_axis": "along c", "isotope": "7Li", "quadrupole_coupling_size_MHz": 0.183, "highest_NQR_line_MHz": 0.092}, "Li2": {"Vzz_1e21_V_per_m2": 0.22, "asymmetry": 0.23, "Vzz_axis": "at 85° to its shortest bond (to O)", "isotope": "7Li", "quadrupole_coupling_size_MHz": 0.214, "highest_NQR_line_MHz": 0.108}, "Li3": {"Vzz_1e21_V_per_m2": 0.4, "asymmetry": 0.56, "Vzz_axis": "at 85° to its shortest bond (to O)", "isotope": "7Li", "quadrupole_coupling_size_MHz": 0.382, "highest_NQR_line_MHz": 0.201}, "Cd": {"Vzz_1e21_V_per_m2": -8.71, "asymmetry": 0.0}, "O1": {"Vzz_1e21_V_per_m2": 1.02, "asymmetry": 0.0, "isotope": "17O", "quadrupole_coupling_size_MHz": 0.628, "highest_NQR_line_MHz": 0.188}, "O2": {"Vzz_1e21_V_per_m2": 5.86, "asymmetry": 0.0, "isotope": "17O", "quadrupole_coupling_size_MHz": 3.63, "highest_NQR_line_MHz": 1.09}, "O3": {"Vzz_1e21_V_per_m2": 3.82, "asymmetry": 0.32, "isotope": "17O", "quadrupole_coupling_size_MHz": 2.37, "highest_NQR_line_MHz": 0.696}}}, "ground_state": {"method": "r²SCAN", "program": "dft", "energy_above_hull_meV_per_atom": 88, "magnetic_order": "none"}, "run_times": {"this_property": ["r²SCAN single point with electric field gradients (25 atoms, 192 k-points): 10 s on 16 vCPUs (Intel Xeon)."]}}